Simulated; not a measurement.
{"conductor": "Ta (bcc)", "boundary": "Σ53 (950)[001] symmetric tilt boundary", "disorientation_deg": 31.9, "series": ["The resistance of grain boundaries in Ta (bcc): symmetric tilt about [001]", "The resistance of the Σ53 (950)[001] symmetric tilt boundary in cubic conductors"], "method": "Landauer transmission at zero bias between two semi-infinite perfect crystals, from plane-wave PAW DFT in our DFT code, in r²SCAN, PBEsol, LAK (the meta-GGA of Lebeda, Aschebrock and Kümmel) and PBEsol+SOC (with spin–orbit coupling), all on one structure. The junction's potential comes from a slab of 174 atoms, with about 15 Å or more of each crystal, k-points that span 38 Å or more, a Gaussian smearing of 0.1 eV and no search for lower electronic states. Each crystal's potential comes from a bulk run of its own. The plane waves fade out smoothly around 330 eV in r²SCAN, 300 eV in PBEsol, 570 eV in LAK and 300 eV in PBEsol+SOC. The conductance per area, G, is averaged over the electrons' energies at 300 K, with the atoms at rest, and is summed over 644 inequivalent k-points in r²SCAN, which the program refined. With G₁ and G₂ the perfect crystals' ballistic conductances, the specific resistance is 1/G − (1/G₁ + 1/G₂)/2, a formula that takes the arriving electrons' directions to be randomised. 1 fΩ m² is 10⁻¹⁵ Ω m². In r²SCAN, PBEsol, LAK and PBEsol+SOC we left out the program's second self-consistent run, at 300 K and on refined k-points.", "structure_found_by": "The clean boundary is flat, ordered and at 0 K. 3,420 trials on interatomic potentials, ranked by the learned potential PET-MAD, proposed its forms. r²SCAN relaxed the best in a periodic bicrystal, whose boundaries are about 14 Å apart, and this is the lowest that ended soundly, or the simplest that ties with it. It was then set between two perfect crystals at r²SCAN's lattice, which were held at the offset of that bicrystal's grains, and r²SCAN relaxed the 26 Å between them again, in a slab with about 7 Å or more of each.", "tests": "On 15 ordered grain boundaries in 11 conductors, 25 Å of each crystal in the slab changed the resistance by at most 0.5%. Relaxing a region about 10 Å thicker around each of those boundaries changed its resistance by at most 2%. As a second code, SIESTA with TBtrans repeated 200 of our smaller ordered boundaries in PBEsol, on the same structures and by the same formula. Of those, 95 had a guest, and 183 were drawn at random. It gave no result on 2 more. Our DFT code's whole resistance differed from SIESTA's by a median 1.3%, and by at most 20%.", "lab_check": "This method missed its lab check. As a share of what measured polycrystals show for each boundary crossed, which is itself uncertain by up to twofold, the median resistance of clean coincidence boundaries was about 90% in Al, 20% in Cu and 20% in Ni. Against less certain measurements it was about 50% in Au and 80% in Mo. Aluminium's coherent twin resisted 9 times as much as in its one measurement, in each of two programs. Earlier studies by this method missed too, as real boundaries in bulk metals resisted more than the calculated ones.", "doubts": ["Some of these results are doubtful; see the notes after them."], "results": {"r²SCAN": {"specific_resistance_fOhm_m2": 0.684, "conductance_per_fOhm_m2": 0.7949, "perfect_crystal's_ballistic_conductance_per_fOhm_m2": 1.74, "percent_of_channels_reflected": 54.4, "program's_estimate_of_the_k_sum's_error_in_the_conductance_percent": 0.9}, "PBEsol": {"specific_resistance_fOhm_m2": 0.644, "conductance_per_fOhm_m2": 0.8306, "perfect_crystal's_ballistic_conductance_per_fOhm_m2": 1.78, "percent_of_channels_reflected": 53.5, "program's_estimate_of_the_k_sum's_error_in_the_conductance_percent": 0.9}, "LAK": {"specific_resistance_fOhm_m2": 0.745, "conductance_per_fOhm_m2": 0.7421, "perfect_crystal's_ballistic_conductance_per_fOhm_m2": 1.66, "percent_of_channels_reflected": 55.3, "program's_estimate_of_the_k_sum's_error_in_the_conductance_percent": 1.0}, "PBEsol+SOC": {"specific_resistance_fOhm_m2": 0.655, "conductance_per_fOhm_m2": 0.8213, "perfect_crystal's_ballistic_conductance_per_fOhm_m2": 1.78, "percent_of_channels_reflected": 53.8, "program's_estimate_of_the_k_sum's_error_in_the_conductance_percent": 1.0}}, "range_across_methods_as_percent_of_their_mean": 14.8, "resistivity_that_one_such_boundary_across_a_line_every_10_nm_would_add_uOhm_cm": {"r²SCAN": 6.84, "PBEsol": 6.44, "LAK": 7.45, "PBEsol+SOC": 6.55}, "copper_calculated_likewise": {"boundary": "Σ5 (210)[001] symmetric tilt boundary", "specific_resistance_fOhm_m2": {"r²SCAN": 0.142, "PBEsol": 0.14, "LAK": 0.146}, "this_boundary's_over_that": {"r²SCAN": 4.8, "PBEsol": 4.6, "LAK": 5.1}}, "the_boundary": {"about": "In r²SCAN, for the clean boundary in the periodic bicrystal. A bond joins atoms within 3.99 Å. An atom is disturbed if its neighbours lie, as a root mean square, over a tenth of the shortest bond from their places in either grain. The grains are distorted even in their middles, so the bicrystal's two boundaries interact. ", "lattice_constants_A": [3.305, 3.305, 3.305], "energy_J_m2": 1.515, "excess_volume_A3_per_A2": 0.25, "repeat's_area_A2": 56.2, "the_boundary's_plane_is": "no mirror or glide plane", "disturbed_atoms_per_nm2": 32.0, "net_bonds_missing_per_nm2": 0.0, "shortest_distances_A": {"bicrystal": {"Ta–Ta": 2.59}, "bulk": {"Ta–Ta": 2.86}}}, "its_electrons": {"method": "r²SCAN", "percent_reflected_at_0.15_eV_below_the_Fermi_level_at_it_and_0.15_eV_above": [56, 54, 54], "least_and_most_Bader_charge_e": {"between_the_crystals": {"Ta": [-0.16, 0.11]}, "in_the_lower_crystal": {"Ta": 0.0}}}, "structure": {"repeat_in_the_plane_A": [[3.3048, 0.0, 0.0], [-1.6524, 17.0126, 0.0]], "lower_crystal": {"fills_the_heights_below_A": 0.766, "vectors_A": [[3.3048, 0.0, 0.0], [-1.6524, 17.0126, 0.0], [0.0, -7.3828, 0.321]], "atoms_A": [["Ta", 0.648, 3.691, 6.705]]}, "atoms_between_A": [["Ta", 0.648, 0.494, 0.925], ["Ta", 2.301, 10.108, 1.239], ["Ta", 2.301, 2.74, 1.575], ["Ta", 0.648, 12.365, 1.878], ["Ta", 0.651, 4.977, 2.232], ["Ta", -1.005, 14.626, 2.525], ["Ta", 2.302, 7.214, 2.868], ["Ta", 0.647, 16.879, 3.174], ["Ta", 0.647, 9.457, 3.483], ["Ta", 0.648, 2.104, 3.827], ["Ta", -1.006, 11.727, 4.097], ["Ta", 2.306, 4.335, 4.498], ["Ta", 0.649, 13.994, 4.76], ["Ta", 0.656, 6.555, 5.143], ["Ta", -1.007, 16.241, 5.417], ["Ta", 2.301, 8.793, 5.723], ["Ta", 2.295, 1.468, 6.088], ["Ta", 0.644, 11.083, 6.306], ["Ta", 0.655, 3.7, 6.774], ["Ta", -1.004, 13.367, 6.975], ["Ta", 2.321, 5.888, 7.457], ["Ta", 0.648, 15.593, 7.673], ["Ta", 0.663, 8.122, 7.957], ["Ta", 0.631, 0.828, 8.335], ["Ta", -1.011, 10.449, 8.484], ["Ta", 2.29, 3.074, 9.039], ["Ta", 0.633, 12.751, 9.172], ["Ta", 0.693, 5.24, 9.839], ["Ta", -0.994, 14.955, 9.99], ["Ta", 2.35, 7.48, 10.235], ["Ta", 2.273, 0.21, 10.504], ["Ta", 0.64, 9.844, 10.587], ["Ta", 0.542, 2.49, 11.287], ["Ta", -1.118, 12.163, 11.349], ["Ta", 2.41, 4.691, 12.346], ["Ta", 0.733, 14.359, 12.406], ["Ta", 0.78, 6.969, 12.564], ["Ta", -0.934, 16.688, 12.632], ["Ta", 2.377, 9.339, 12.661], ["Ta", 0.0, 11.818, 13.731], ["Ta", 1.652, 2.164, 13.731], ["Ta", 0.928, 9.339, 14.801], ["Ta", 0.934, 16.688, 14.829], ["Ta", 2.525, 6.969, 14.898], ["Ta", -0.733, 14.359, 15.055], ["Ta", 0.895, 4.691, 15.115], ["Ta", 1.118, 12.163, 16.112], ["Ta", 2.763, 2.49, 16.174], ["Ta", -0.64, 9.844, 16.874], ["Ta", 1.032, 0.21, 16.957], ["Ta", 0.954, 7.48, 17.226], ["Ta", 0.994, 14.955, 17.471], ["Ta", 2.612, 5.24, 17.622], ["Ta", -0.633, 12.751, 18.289], ["Ta", 1.015, 3.074, 18.423], ["Ta", 1.011, 10.449, 18.977], ["Ta", 2.674, 0.828, 19.127], ["Ta", -0.663, 8.122, 19.505], ["Ta", -0.648, 15.593, 19.789], ["Ta", 0.984, 5.888, 20.004], ["Ta", 1.004, 13.367, 20.486], ["Ta", 2.649, 3.7, 20.688], ["Ta", -0.644, 11.083, 21.155], ["Ta", 1.01, 1.468, 21.373], ["Ta", 1.004, 8.793, 21.738], ["Ta", 1.007, 16.241, 22.044], ["Ta", 2.649, 6.555, 22.319], ["Ta", -0.649, 13.994, 22.701], ["Ta", 0.999, 4.335, 22.964], ["Ta", 1.006, 11.727, 23.364], ["Ta", 2.657, 2.104, 23.634], ["Ta", -0.647, 9.457, 23.978], ["Ta", -0.647, 16.879, 24.287], ["Ta", 1.003, 7.214, 24.593], ["Ta", 1.005, 14.626, 24.937], ["Ta", 2.654, 4.977, 25.229], ["Ta", -0.648, 12.365, 25.583], ["Ta", 1.003, 2.74, 25.887], ["Ta", 1.004, 10.108, 26.223], ["Ta", 2.656, 0.494, 26.536]], "upper_crystal": {"fills_the_heights_above_A": 26.695, "vectors_A": [[-3.3048, 0.0, 0.0], [1.6524, -17.0126, 0.0], [0.0, 7.3828, 0.321]], "atoms_A": [["Ta", 1.004, 13.321, 20.435]]}}, "notes_on_the_results": {"doubts": ["The bicrystal in which it was searched was distorted even in its grains' middles, so thicker grains may have another form."]}, "run_times": ["r²SCAN relaxation between two leads, in our DFT code (124 atoms): 20 s on one H100.", "r²SCAN transmission in our DFT code (174 atoms): 355 s on one H100.", "PBEsol transmission in our DFT code (174 atoms): 458 s on one H100.", "LAK transmission in our DFT code (174 atoms): 388 s on one H100.", "PBEsol+SOC transmission in our DFT code (174 atoms): 2,911 s on one H100."]}